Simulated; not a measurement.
{"formula": "Yb2Ti2O7", "space_group": "Fd-3m", "property": "relaxed structure and ground state", "method": {"name": "MS2", "program": "VASP 6.6.1", "in_general": "The crystal is relaxed with density functional theory in VASP, a plane-wave PAW code, using MS2, a meta-GGA functional, with spin. DFT starts from a learned potential's guess (PET-MAD or PET-OMat) where that lies near the starting structure, and from the starting structure too where the guess goes far. A few collinear magnetic orders are tried wherever a moment survives, and the relaxation keeps the starting symmetry unless such an order lowers it. All this is at 0 K, for perfectly ordered crystals, without zero-point energy, spin–orbit coupling, a Hubbard U or long-range dispersion forces. VASP gives the energies, forces and stresses, and our own optimiser moves the atoms and the cell, with the stress corrected for the finite cutoff. In our tests, runs on one structure settled in states up to 0.17 eV per atom apart, and volumes were up to 8% too small."}, "notes": ["Yb's 4f electrons are in the valence. Functionals often place such levels poorly, and we haven't tested MS2 on them."], "structure": {"origin_choice": 2, "cell": {"a": 10.026}, "sites": [["Yb", "16c", 0, 0, 0], ["Ti", "16d", 0.5, 0.5, 0.5], ["O", "8a", 0.125, 0.125, 0.125], ["O", "48f", 0.4185, 0.125, 0.125]], "relaxed_in": "MS2", "starting_structure": "a measured one from the Crystallography Open Database", "before_relaxation": {"space_group": "Fd-3m", "origin_choice": 2, "cell": {"a": 10.034}, "sites": [["Yb", "16c", 0, 0, 0], ["Ti", "16d", 0.5, 0.5, 0.5], ["O", "8a", 0.125, 0.125, 0.125], ["O", "48f", 0.419, 0.125, 0.125]]}}, "values": {"volume_Å3_per_atom": 11.45, "density_g_per_cm3": 7.3, "formation_energy_eV_per_atom": -3.279, "band_gap_eV": 0.59, "least_direct_gap_eV": 0.59, "magnetic_order": "ferromagnetic", "net_spin_moment_μB_per_formula_unit": 2.0, "largest_atomic_spin_moment_μB": 0.89}, "measured": ["Measured at 293 K: a = 10.034 Å (Uno et al., Journal of the Ceramic Society of Japan 126, 341, 2018; COD 1549366). The relaxed volume is 0.2% smaller. In the measured cell, the relaxed fractional coordinates put every atom within 0.01 Å of its measured place."], "notes_on_the_results": {"notes": ["Relaxed Yb₂Ti₂O₇: space group Fd-3m, 22 atoms in the primitive cell, 11.45 Å³ per atom, 7.30 g/cm³", "Neighbours: Yb has 8 O (2 at 2.17 and 6 at 2.45 Å, the nearest two 180° apart). Ti has 6 O at 1.95 Å [TiO₆ octahedron, angles 83 to 97°]. O1 has 4 Yb at 2.17 Å. O2 has 2 Ti at 1.95 Å (130° apart) and 2 Yb at 2.45 Å. The shortest Yb–Yb distance is 3.54 Å, Yb–Ti 3.54 Å and Ti–Ti 3.54 Å.", "Formation energy: −3.279 eV per atom, from fcc Yb (space group Fm-3m), hcp Ti (space group P6_3/mmc) and O₂ molecules.", "Magnetism: undecided, since a search that included doubled cells couldn't be completed, and an order in one may lie lower. The results here are for the lowest order that was found without doubling the cell, which is ferromagnetic, with a net moment of 2.00 μB per formula unit (μ₀M = 0.185 T). The moments within atomic spheres, whose radii are about 0.4 of each atom's shortest bond and so grow with it, are Yb 0.89, O1 0.06 μB.", "This is the lowest state found from three collinear starts (one more did not converge). On the structure relaxed from parallel spins, rougher runs with fewer k-points give the states these energies in meV per Yb, by the share of Yb–Yb pairs that are opposed: parallel, 0; 2/3 at 3.54 Å, +1.1; no moments, +529. With the full k-points, and relaxed only where that promised a gain, the best other state lies 1.2 meV per Yb higher. In the list, the state at +529 is a metal.", "Band gap (MS2): 0.59 eV, direct, at Γ. Both edges belong to the minority spin."]}, "run_times": {"this_calculation": ["VASP, MS2 single point, 6 runs (22 atoms): from 12 min (4×4×4 k-mesh, light settings) to 3.5 h (128 k-points, spin-polarised) on 4 vCPUs (AMD EPYC), summing to 7.3 h.", "VASP, MS2 single point (22 atoms, 5×5×5 k-mesh, spin-polarised): 3.3 h on 16 vCPUs (AMD EPYC).", "The learned potential PET-OMat, finite-difference Hessian to precondition DFT's relaxation (22 atoms): 8 s on 4 vCPUs (AMD EPYC).", "VASP, MS2 relaxation (22 atoms, 4×4×4 k-mesh, spin-polarised, 5 steps): 3.0 h on 16 vCPUs (Intel Xeon).", "VASP, MS2 single point, unfinished (44 atoms, 32 k-points, spin-polarised, light settings): 6.0 h on 16 vCPUs (AMD EPYC).", "VASP, MS2 single point with band energies (22 atoms, 5×5×5 k-mesh, bands at 34 k-points, spin-polarised): 2.4 h on 16 vCPUs (AMD EPYC).", "Together these used 264 vCPU-hours."]}}